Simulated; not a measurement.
{"title": "A matched pair for the selective deposition of TiO₂: TiCl₄, with BuSH as the inhibitor, on TiN(100) and on TiO₂", "precursor": "TiCl₄ [titanium tetrachloride]", "inhibitor": "BuSH [butanethiol]", "co-reactant": "H₂O [water]", "series": ["Selective deposition: TiCl₄ [titanium tetrachloride], after each inhibitor, on two surfaces. The first is bare TiN(100), and the second is amorphous TiO₂ with 4.1 OH per nm²"], "method": "Plane-wave PAW DFT, on periodic slabs. Learned potentials quenched any glass and proposed the poses and paths, and r²SCAN+rVV10 refined the lowest, so it gives the structures, bond lengths and charges. The other functionals' energies are single points on those structures, with hybrids only where the slab has a gap. A lower pose or path may exist, and only a few sorts of first reaction were searched. On a layer those were up to three sorts at what is left of the surface, and one attack on the inhibitor.", "known_errors": "Such calculations failed our test of whether they predict a measured selectivity. A kinetic rule, which we fixed beforehand, turned their energies into a call of growth on one surface, on the other, or with no selectivity. It was right for 22 of 50 published cases (44%), where always saying “no selectivity” is right for 25. Of the 25 selective cases it got 6 and had 3 backwards, and it called 9 of the other 25 selective. Where all the functionals agreed it was right for 19 of 38. On 24 further cases it got 11, as does that same guess. This tests the slabs, the energies and that rule together, and says nothing of any one energy's accuracy. The simpler comparisons of rates that are given here weren't tested themselves, and neither they nor the methods' agreement should be read as a forecast of whether or where a film grows. Each surface is one small, ideal patch, which is taken to stay as it is. A rate is that of the most reactive site that was found, however scarce, so a face with few such sites can seem as reactive as one with many. Steps, grain boundaries, dirt, later reactions, the precursor's decomposition in the gas and the growth of nuclei are left out, so a ratio of first steps' rates isn't a film's selectivity. This method's transition states missed our check against measurements: r²SCAN+rVV10 put 18 of 19, mostly of small molecules on silicon and metals, lower against the gas than experiments do, and was off by 0.38 eV on average (76% of their mean size, or 3.7 decades in a rate at 250 °C), and rev-vdW-DF2 by 0.30 eV (59%). A second check judged r²SCAN+rVV10's mean errors by pass marks that we fixed beforehand. Its measurements are mostly of small molecules, and its desorptions mostly of weakly bound ones, near 200 K. The 55 free-energy barriers to desorption from metals were 22% off, mostly too high, which passes, but is no better than guessing one value for all (rev-vdW-DF2 was 30% off, mostly too low, and misses). Without Au and Ag r²SCAN+rVV10's error is 32%, which would miss. The 31 on bare oxides and graphite were 18% off, which passes (rev-vdW-DF2 was 29% off, and misses). The 20 prefactors of desorption were 1.5 decades off, mostly too high, which only just passes, but is no better than guessing one value for all. The 16 free-energy barriers to a first reaction on metals were 26% off, mostly too low, which misses (rev-vdW-DF2 was 26% off, mostly too low, and misses). The 14 free-energy barriers to a layer's decomposition on metals were 51% off, mostly too high, which misses, and is no better than guessing one value for all (rev-vdW-DF2 was 50% off, and misses). The worst was four times too high, in a perfect layer that left its fragments no free site, and 3 more layers gave no value. The 10 chances that a precursor reacts at a collision were 4.2 decades off, too high in 8, which misses, and is no better than guessing one value for all (rev-vdW-DF2 was 4.0 decades off, too high in 8, and misses). About half of those references are our estimates from the dose that saturates a face, whereas the calculation is for its best site. The 12 chances that H₂ or CH₄ reacts at a collision with a metal were 1.6 decades off, too high in 12, which passes (rev-vdW-DF2 was 1.0 decades off, too high in 10, and passes). The 43 full layers' densities were 27% off, which misses. On metals the outcome was right for 42 of 43 molecules that react on heating, and 18 of 27 that leave whole, which misses. Another 5 of its slowest cases hadn't ended. No rate was checked for a precursor of Mo, Ru or Hf, on a native oxide, or for any precursor on a layer. ", "definitions": "Energies are electronic ones, in eV, with no zero-point term. A binding energy, a top and a reaction energy count from the surface and the molecule apart, and are negative where they lie lower. A reaction's top is its highest saddle, or what stands in for one, and its products may lie higher still. Its barrier is that top above the whole molecule's bound state, as it's given. No barrier was searched between that state and the gas or a path's start, so the desorption barrier is taken as the binding's size. A reaction's values are those of the site where its path was followed, and its product may lie lower at another. A table of the fastest reaction's rates takes each method's own fastest at each temperature. But on a layer each reaction's way in from the gas was followed too, and gives the top where it's the harder step. A layer's loss counts from the intact layer, with any co-reactant apart. It's that of one of the better-held molecules, so a weaker one may go sooner, and the last ones later. A method that has no value for it is given r²SCAN+rVV10's in the fates. Those and the uptakes are a freshly dosed layer's, before any co-reactant. A star marks what is bound to the surface, and ·H a molecule or ligand that has taken up a hydrogen.", "rates": {"about": "Rates are by transition-state theory, from each named method's energies on r²SCAN+rVV10's structures, with a value for each temperature. The spread is the range of the methods' logarithms. rev-vdW-DF2 and optB88-vdW are close kin, so their agreement shows little. Gases are ideal, with their translation, rigid rotation, symmetry number and spin. Calculated vibrations are r²SCAN+rVV10's harmonic ones, of the whole molecule and of the surface's light atoms that it engages. A small imaginary one counts as real, and any under 50 cm⁻¹ is raised to that. Vibrations from the clean face are r²SCAN+rVV10's harmonic ones for the same sort of state without the inhibitor, so they leave out any entropy that crowding takes. Estimated vibrations come from a rule of ours, which turns a gas's rigid motions into soft vibrations and is fitted to calculated ones, so their prefactors are only typical ones. On 919 calculated states, most of them outside that fit, it misses the free energy's thermal part by 12% on average (about 13-fold in a rate at 280 °C), and by far more with bulky ligands, so it's shifted to match a like calculated state where there is one. Every site is taken to cover 0.2 nm², to match the calculated one, to ignore its neighbours and to trap each molecule that strikes it while it's empty. Desorption follows from that by detailed balance. “At once” marks a constant over kT/h, about 10¹³ s⁻¹, where this theory fails and no spread is given. A reaction's rate is how fast an unreacted site is converted for good, if that were its only reaction. A product can fall back until its by-product leaves, or until a further step uses it up, which is assumed to take a second. Only the time that a site spends unreacted is counted, so a rate can exceed that step's. A layer's group that leaves as a molecule counts as lost only once it's in the gas. An H atom that splits off an arriving molecule on a metal is assumed not to return. The rate includes the wait for a molecule, so it can't exceed the collisions, and methods that all reach that limit may still differ on the barrier. Tunnelling, other conformers and a weakly bound molecule's free gliding are left out, so the spread isn't the whole error. These are single steps on an ideal face, and not rates of growth.", "celsius": [150, 250, 350], "pressures_Pa": {"precursor": 10, "inhibitor": 100, "co-reactant": 100}}, "surfaces": {"TiN(100)": {"is": "bare TiN(100)", "work_function_eV": {"r²SCAN+rVV10": 2.79}}, "TiO₂": {"is": "amorphous TiO₂ with 4.1 OH per nm²", "note": "This is one patch of 1.5 nm² of one glass, whose sites differ from each other and from other patches'. It has a hollow about 5 Å deep. In r²SCAN+rVV10 its three water molecules gain 1.35, 1.05 and 0.44 eV in turn, so the last is too weakly bound to stay even in moist air, and the second would probably desorb in a hot, dry reactor.", "slab's_band_edges_from_the_vacuum_eV": {"r²SCAN+rVV10": {"highest_filled": -7.82, "lowest_empty": -4.6}, "HSE06-D3(BJ)": {"highest_filled": -8.55, "lowest_empty": -4.15}}}}, "precursor_on_the_clean_surfaces": {"TiN(100)": {"cell": "1.16 nm², 104 atoms before the gas, 3×3 k-points and 510 eV", "whole_molecule": {"held_by": "1 bond between its Ti and the face's N and 4 bonds between its Cl and the face's Ti", "shortest_distances_Å": {"its Ti to the face's N": 1.95, "its Cl to the face's Ti": 2.5}, "its_most_stretched_bond": "Ti–Cl, by 10%", "bader_charge_of_the_bound_molecule_e": -0.97, "binding_energy_eV": {"r²SCAN+rVV10": -4.39, "rev-vdW-DF2": -3.84, "optB88-vdW": -4.01, "spread": "0.55 eV (13%)"}, "vibrations": "calculated", "desorption": {"log10_prefactor_per_second_at_250_C": 18.5, "log10_rate_constant_per_second": {"r²SCAN+rVV10": [-32.5, -22.7, -16.1], "rev-vdW-DF2": [-25.9, -17.4, -11.7], "optB88-vdW": [-27.9, -19.0, -13.0], "spread": [6.6, 4.4]}}}, "fastest_reaction_by_r²SCAN+rVV10_at_250_C": {"equation": "TiCl₄ → TiCl₃* + Cl*", "doubts": ["Some of these results are doubtful; see the notes after them."], "sort": "scission of its Ti–Cl bond", "lengths_at_its_top_Å": {"Ti–Cl, parting": 3.87}, "bader_charge_of_the_gas's_atoms_at_its_end_e": -1.14, "reaction_energy_eV": {"r²SCAN+rVV10": -3.37, "rev-vdW-DF2": -2.76, "optB88-vdW": -2.97, "spread": "0.61 eV (18%)"}, "vibrations": "calculated", "log10_prefactor_per_second_at_250_C": 13.4, "notes_on_the_results": {"doubts": ["By r²SCAN+rVV10 at 250 °C its product mostly falls back, so its rate rests on the assumed further step, and would be higher if that is quicker."]}}}, "TiO₂": {"cell": "1.46 nm², 117 atoms before the gas, 1×1 k-points and 540 eV", "doubts": ["Some of these results are doubtful; see the notes after them."], "whole_molecule": {"held_by": "2 bonds between its Ti and the face's O and 1 bond between its Cl and the face's Ti", "shortest_distances_Å": {"its Ti to the face's O": 2.02, "its Cl to the face's Ti": 2.48}, "its_most_stretched_bond": "Ti–Cl, by 22%", "bader_charge_of_the_bound_molecule_e": -0.09, "binding_energy_eV": {"r²SCAN+rVV10": -1.56, "rev-vdW-DF2": -1.23, "optB88-vdW": -1.43, "HSE06-D3(BJ)": -1.8, "ωB97M-V": -1.59, "spread": "0.57 eV (37%)"}, "vibrations": "calculated", "desorption": {"log10_prefactor_per_second_at_250_C": 17.6, "log10_rate_constant_per_second": {"r²SCAN+rVV10": [0.4, 3.7, 6.0], "rev-vdW-DF2": [4.4, 7.0, 8.7], "optB88-vdW": [2.0, 5.0, 7.0], "HSE06-D3(BJ)": [-2.4, 1.4, 4.0], "ωB97M-V": [0.1, 3.5, 5.7], "spread": [6.8, 5.6, 4.7]}}}, "fastest_reaction_by_r²SCAN+rVV10_at_250_C": {"equation": "O–H* + TiCl₄ → O–TiCl₃* + HCl", "doubts": ["Some of these results are doubtful; see the notes after them."], "sort": "exchange of its Cl with the face's O–H", "lengths_at_its_top_Å": {"O–H, parting": 1.33, "H–Cl, forming": 1.46, "Ti–O, forming": 1.98}, "reaction_energy_with_the_by_product_in_the_gas_eV": {"r²SCAN+rVV10": -0.79, "rev-vdW-DF2": -0.64, "optB88-vdW": -0.76, "HSE06-D3(BJ)": -1.06, "ωB97M-V": -0.86, "spread": "0.42 eV (53%)"}, "desorption_barrier_of_the_by_product_eV": {"r²SCAN+rVV10": 0.48, "rev-vdW-DF2": 0.38, "optB88-vdW": 0.49, "HSE06-D3(BJ)": 0.46, "ωB97M-V": 0.47, "spread": "0.11 eV (23%)"}, "vibrations": "calculated", "log10_prefactor_per_second_at_250_C": 13.1, "notes_on_the_results": {"doubts": ["One of its bonds parts where no saddle was located, so its saddle is that of another stage."]}}, "other_reactions": [{"equation": "TiCl₄ → TiCl₃* + Cl*", "r²SCAN+rVV10": {"reaction_energy_eV": -1.22}, "notes_on_the_results": {"doubts": ["At 250 °C its product mostly falls back."]}}], "notes_on_the_results": {"doubts": ["The bound molecule has a bond far longer than in the gas (Ti–Cl, by 22%), so it's only loosely called whole."]}}}, "inhibitor_on_the_clean_surfaces": {"TiN(100)": {"cell": "1.16 nm², 104 atoms before the gas, 3×3 k-points and 510 eV", "whole_molecule": {"held_by": "1 bond between its S and the face's Ti", "shortest_distances_Å": {"its S to the face's Ti": 2.68}, "bader_charge_of_the_bound_molecule_e": -0.04, "binding_energy_eV": {"r²SCAN+rVV10": -1.06, "rev-vdW-DF2": -0.93, "optB88-vdW": -1.07, "spread": "0.14 eV (13%)"}, "vibrations": "calculated", "desorption": {"log10_prefactor_per_second_at_250_C": 17.6, "log10_rate_constant_per_second": {"r²SCAN+rVV10": [6.0, 8.3, 9.8], "rev-vdW-DF2": [7.6, 9.6, 10.8], "optB88-vdW": [5.9, 8.2, 9.7], "spread": [1.7, 1.4, 1.1]}}}, "fastest_reaction_by_r²SCAN+rVV10_at_250_C": {"equation": "BuSH → SBu* + H*, by S–H scission, with the H going to the face's N", "doubts": ["Some of these results are doubtful; see the notes after them."], "sort": "scission of its S–H bond at the face's N", "lengths_at_its_top_Å": {"S–H, parting": 1.55, "H–N, forming": 1.45}, "bader_charge_of_the_gas's_atoms_at_its_end_e": -0.27, "reaction_energy_eV": {"r²SCAN+rVV10": -1.1, "rev-vdW-DF2": -0.86, "optB88-vdW": -0.99, "spread": "0.24 eV (22%)"}, "vibrations": "calculated and estimated", "log10_prefactor_per_second_at_250_C": 13.4, "notes_on_the_results": {"doubts": ["By r²SCAN+rVV10 at 250 °C its H could return within a second, so its rate holds only if that H is carried off."]}}, "other_reactions": [{"equation": "BuSH → SBu* + H*, by S–H scission, on the face's metal atoms", "r²SCAN+rVV10": {"reaction_energy_eV": -1.4}}, {"equation": "BuSH → SH* + C₄H₉*", "r²SCAN+rVV10": {"reaction_energy_eV": -1.64}}]}, "TiO₂": {"cell": "1.46 nm², 117 atoms before the gas, 1×1 k-points and 540 eV", "whole_molecule": {"held_by": "1 bond between its S and the face's Ti", "shortest_distances_Å": {"its S to the face's Ti": 2.7}, "bader_charge_of_the_bound_molecule_e": 0.12, "binding_energy_eV": {"r²SCAN+rVV10": -1.12, "rev-vdW-DF2": -0.98, "optB88-vdW": -1.23, "HSE06-D3(BJ)": -1.26, "ωB97M-V": -1.12, "spread": "0.28 eV (25%)"}, "vibrations": "calculated", "desorption": {"log10_prefactor_per_second_at_250_C": 17.6, "log10_rate_constant_per_second": {"r²SCAN+rVV10": [5.7, 8.0, 9.5], "rev-vdW-DF2": [7.3, 9.3, 10.6], "optB88-vdW": [4.4, 6.9, 8.6], "HSE06-D3(BJ)": [3.9, 6.6, 8.3], "ωB97M-V": [5.7, 8.0, 9.5], "spread": [3.4, 2.7, 2.3]}}}, "fastest_reaction_by_r²SCAN+rVV10_at_250_C": {"equation": "OH* + BuSH → SBu* + H₂O", "sort": "condensation of its S–H with the face's O–H group", "lengths_at_its_top_Å": {"S–H, parting": 1.69, "H–O, forming": 1.16, "Ti–S, forming": 2.51}, "desorption_barrier_of_the_by_product_eV": {"r²SCAN+rVV10": 0.74, "rev-vdW-DF2": 0.65, "optB88-vdW": 0.67, "HSE06-D3(BJ)": 0.68, "ωB97M-V": 0.65, "spread": "0.09 eV (12%)"}, "vibrations": "calculated", "log10_prefactor_per_second_at_250_C": 11.8}, "other_reactions": [{"equation": "BuSH → SBu* + H*, by S–H scission", "doubts": ["Some of these results are doubtful; see the notes after them."], "r²SCAN+rVV10": {"reaction_energy_eV": -0.82}, "notes_on_the_results": {"doubts": ["At 250 °C its product mostly falls back.", "Its product is only a shoulder just past the saddle, and no settled form of it was found."]}}]}}, "inhibitor_layers": {"TiN(100)": {"form": "a layer of C₄H₉S from BuSH, held by S–Ti bonds (BuSH → C₄H₉S* + ½ H₂)", "doubts": ["Some of these results are doubtful; see the notes after them."], "molecules_in_the_cell": 10, "molecules_per_nm2": 5.6, "height_Å": 7.6, "bonds_to_the_face": {"S–Ti": {"for_each_molecule": 1.8, "mean_Å": 2.59}}, "share_of_the_face_hidden_from_above": 1.0, "widest_opening_from_above_Å": 0.1, "widest_opening_with_one_missing_Å": 0.3, "energy_of_adding_the_first_eV": {"r²SCAN+rVV10": -1.57, "rev-vdW-DF2": -1.33, "optB88-vdW": -1.49, "spread": "0.24 eV (15%)"}, "loss_by_heat": {"equation": "C₄H₉S* → C₄H₉* + S*", "doubts": ["Like thiolates on this face pass their alkyl to a neighbour's S, over far lower tops. No such path was calculated here, so the layer may go sooner than this.", "Some of these results are doubtful; see the notes after them."], "reaction_energy_eV": {"r²SCAN+rVV10": 2.25, "rev-vdW-DF2": 2.47, "optB88-vdW": 2.38, "spread": "0.22 eV (10%)"}, "vibrations": "calculated and estimated", "notes_on_the_results": {"doubts": ["By r²SCAN+rVV10 at 250 °C its product mostly falls back, so its rate of crossing is an upper limit on its decomposing by this path.", "A stretch of its way has no located saddle, and a higher one may lie there.", "In C₄H₉S* → C₄H₉* + S* nothing was followed to the gas. Its products lie where the path ended, which may be far above their lowest places. So the molecule may decompose nearly as fast as it crosses that top.", "The layer is crowded, in that its weakest molecule gains up to 0.6 eV less than a lone one in r²SCAN+rVV10. Any one molecule's loss can relieve that, so a fast loss may only thin the layer."]}}, "loss_by_H₂O": {"equation": "C₄H₉S* + H₂O → BuSH + OH*", "doubts": ["Some of these results are doubtful; see the notes after them."], "reaction_energy_with_the_by_product_in_the_gas_eV": {"r²SCAN+rVV10": 0.36, "rev-vdW-DF2": 0.4, "optB88-vdW": 0.53, "spread": "0.17 eV (47%)"}, "vibrations": "calculated", "log10_rate_per_molecule_per_second": {"r²SCAN+rVV10": [4.9], "rev-vdW-DF2": [4.6, 4.9, 4.6], "optB88-vdW": [4.0, 4.5]}, "notes_on_the_results": {"doubts": ["This is of H₂O's binding. The face has rearranged under the bound molecule, in that 1 of its Ti–S bonds parted. The binding includes that, and no barrier to it was searched for.", "The layer is crowded, in that its weakest molecule gains up to 0.6 eV less than a lone one in r²SCAN+rVV10. Any one molecule's loss can relieve that, so a fast loss may only thin the layer."]}}, "notes_on_the_results": {"doubts": ["The program warned of the cell with 8 molecules (density in vacuum).", "The program warned of the cell with 10 molecules (density in vacuum).", "The program warned of the cell with 11 molecules (density in vacuum)."]}}, "TiO₂": {"form": "a layer of C₄H₉S from BuSH, held by S–Ti bonds, in place of some of the face's OH (BuSH + OH* → C₄H₉S* + H₂O)", "molecules_in_the_cell": 4, "molecules_per_nm2": 2.7, "bonds_to_the_face": {"S–Ti": {"for_each_molecule": 1.2, "mean_Å": 2.4}}, "share_of_the_face_hidden_from_above": 0.84, "widest_opening_from_above_Å": 2.0, "widest_opening_with_one_missing_Å": 4.2, "face's_protons_left_in_the_cell": {"O–H": 2}, "energy_of_adding_the_first_eV": {"r²SCAN+rVV10": -0.16, "rev-vdW-DF2": -0.13, "optB88-vdW": -0.3, "HSE06-D3(BJ)": -0.4, "ωB97M-V": -0.14, "spread": "0.27 eV (169%)"}, "loss_by_heat": {"equation": "C₄H₉S* + H* → BuSH", "doubts": ["Some of these results are doubtful; see the notes after them."], "reaction_energy_with_the_by_product_in_the_gas_eV": {"r²SCAN+rVV10": 0.76, "rev-vdW-DF2": 0.59, "optB88-vdW": 0.85, "HSE06-D3(BJ)": 0.9, "ωB97M-V": 0.78, "spread": "0.31 eV (41%)"}, "vibrations": "calculated", "notes_on_the_results": {"doubts": ["A stretch of its way has no located saddle, and a higher one may lie there.", "The step C₄H₉S* + H* → BuSH uses up a cell's 2 remaining acidic H, so by itself it can take at most 2 of its 4 molecules, and only thins the layer.", "The layer is crowded, in that its weakest molecule gains 0.3 eV less than a lone one in r²SCAN+rVV10. Any one molecule's loss can relieve that, so a fast loss may only thin the layer."]}}, "loss_by_H₂O": {"equation": "C₄H₉S* + H₂O → BuSH + OH*", "doubts": ["Some of these results are doubtful; see the notes after them."], "reaction_energy_with_the_by_product_in_the_gas_eV": {"r²SCAN+rVV10": 0.15, "rev-vdW-DF2": 0.14, "optB88-vdW": 0.34, "HSE06-D3(BJ)": 0.35, "ωB97M-V": 0.17, "spread": "0.21 eV (140%)"}, "vibrations": "calculated", "log10_rate_per_molecule_per_second": {"r²SCAN+rVV10": [4.8, 4.4], "rev-vdW-DF2": [4.0, 3.6, 3.4], "optB88-vdW": [4.0, 3.9, 3.7], "HSE06-D3(BJ)": [3.7, 3.5, 3.3], "ωB97M-V": [3.7, 3.4, 3.2]}, "notes_on_the_results": {"doubts": ["The layer is crowded, in that its weakest molecule gains 0.3 eV less than a lone one in r²SCAN+rVV10. Any one molecule's loss can relieve that, so a fast loss may only thin the layer."]}}, "notes_on_the_results": {"doubts": ["At 200 °C, with the inhibitor at 100 Pa and what it gives off at 0.1 Pa, this layer's free energy is about 0.5 eV a cell above that of a layer of 1 molecule, by r²SCAN+rVV10 and a lone molecule's thermal terms. So it would fill only with more of the inhibitor, or less of that gas."]}}}, "precursor_on_a_full_layer": {"TiN(100)": {"cell": "1.78 nm², with 300 atoms in the slab and its layer, 2×2 k-points and a cutoff of 510 eV", "whole_molecule": {"held_by": "no bond or hydrogen bond, going by distances", "shortest_distances_Å": {"its Ti to an inhibitor's H": 3.16}, "height_of_its_Ti_above_the_undisturbed_layer's_highest_heavy_atom_Å": 3.5, "bader_charge_of_the_bound_molecule_e": -0.19, "binding_energy_eV": {"r²SCAN+rVV10": -0.38, "rev-vdW-DF2": -0.33, "optB88-vdW": -0.49, "spread": "0.16 eV (42%)"}, "vibrations": "estimated", "desorption": {"log10_rate_constant_per_second": {"r²SCAN+rVV10": [12.9, "at once", "at once"], "rev-vdW-DF2": ["at once", "at once", "at once"], "optB88-vdW": [11.7, 12.6, "at once"]}}}, "notes_on_the_results": {"doubts": ["The search met a form of the layer that lies 0.61 eV below the one that it was given, and its energies count from that."]}}, "TiO₂": {"note": "These take the layer as given, though r²SCAN+rVV10 doesn't show it to stay at 150 or 250 or 350 °C.", "cell": "1.46 nm², with 165 atoms in the slab and its layer, 1×1 k-points and a cutoff of 540 eV", "not_searched": ["The clean face's reaction TiCl₄ → TiCl₃* + Cl* wasn't searched here."], "whole_molecule": {"held_by": "bonding of its Ti to the face's O, bonding of its Cl to the face's Ti and bonding of its Ti to an inhibitor's S", "shortest_distances_Å": {"its Ti to an inhibitor's S": 2.63, "its Cl to the face's Ti": 2.52, "its Ti to the face's O": 2.07}, "bader_charge_of_the_bound_molecule_e": -0.16, "binding_energy_eV": {"r²SCAN+rVV10": -1.59, "rev-vdW-DF2": -1.31, "optB88-vdW": -1.5, "HSE06-D3(BJ)": -1.85, "ωB97M-V": -1.7, "spread": "0.54 eV (34%)"}, "vibrations": "estimated", "desorption": {"log10_prefactor_per_second_at_250_C": 17.1, "log10_rate_constant_per_second": {"r²SCAN+rVV10": [-1.9, 1.7, 4.2], "rev-vdW-DF2": [1.4, 4.5, 6.5], "optB88-vdW": [-0.9, 2.6, 4.9], "HSE06-D3(BJ)": [-5.0, -0.8, 2.1], "ωB97M-V": [-3.3, 0.6, 3.3], "spread": [6.4, 4.4]}}}, "other_reactions": [{"r²SCAN+rVV10": {"reaction_energy_with_the_by_product_in_the_gas_eV": 0.27}, "notes_on_the_results": {"doubts": ["It rises to its products, with no saddle."]}}]}}, "precursor_on_a_layer_with_one_molecule_missing": {"TiN(100)": {"cell": "1.78 nm², with 286 atoms in the slab and its layer, 2×2 k-points and a cutoff of 510 eV", "not_searched": ["The products of scission of its Ti–Cl bond didn't keep their bonds as DFT relaxed them."], "whole_molecule": {"held_by": "no bond or hydrogen bond, going by distances", "shortest_distances_Å": {"its Cl to an inhibitor's H": 2.87}, "height_of_its_Ti_above_the_undisturbed_layer's_highest_heavy_atom_Å": 2.4, "bader_charge_of_the_bound_molecule_e": -0.21, "binding_energy_eV": {"r²SCAN+rVV10": -0.46, "rev-vdW-DF2": -0.41, "optB88-vdW": -0.58, "spread": "0.17 eV (37%)"}, "vibrations": "estimated", "desorption": {"log10_prefactor_per_second_at_250_C": 16.2, "log10_rate_constant_per_second": {"r²SCAN+rVV10": [12.0, 12.9, "at once"], "rev-vdW-DF2": [12.7, "at once", "at once"], "optB88-vdW": [10.6, 11.7, 12.4], "spread": [2.1, null, null]}}}, "notes_on_the_results": {"doubts": ["The search met a form of the layer that lies 0.19 eV below the one that it was given, and its energies count from that."]}}, "TiO₂": {"note": "These take the layer as given, though r²SCAN+rVV10 doesn't show it to stay at 150 or 250 or 350 °C.", "cell": "1.46 nm², with 153 atoms in the slab and its layer, 1×1 k-points and a cutoff of 540 eV", "not_searched": ["The clean face's reaction TiCl₄ → TiCl₃* + Cl* wasn't searched here."], "whole_molecule": {"held_by": "bonding of its Ti to the face's O, bonding of its Cl to the face's Ti and bonding of its Ti to an inhibitor's S", "shortest_distances_Å": {"its Ti to an inhibitor's S": 2.63, "its Cl to the face's Ti": 2.5, "its Ti to the face's O": 2.08}, "height_of_its_Ti_above_the_undisturbed_layer's_highest_heavy_atom_Å": -1.5, "bader_charge_of_the_bound_molecule_e": -0.15, "binding_energy_eV": {"r²SCAN+rVV10": -1.53, "rev-vdW-DF2": -1.26, "optB88-vdW": -1.44, "HSE06-D3(BJ)": -1.77, "spread": "0.51 eV (33%)"}, "vibrations": "estimated", "desorption": {"log10_prefactor_per_second_at_250_C": 17.1, "log10_rate_constant_per_second": {"r²SCAN+rVV10": [-1.3, 2.3, 4.6], "rev-vdW-DF2": [2.0, 4.9, 6.9], "optB88-vdW": [-0.2], "HSE06-D3(BJ)": [-4.0, 0.0, 2.8]}}}, "fastest_reaction_by_r²SCAN+rVV10_at_250_C": {"doubts": ["Its way in between the inhibitors wasn't followed all the way from the gas, and may have a higher point.", "Some of these results are doubtful; see the notes after them."], "sort": "exchange of its Cl with the face's O–H", "lengths_at_its_top_Å": {"O–H, parting": 1.47, "H–Cl, forming": 1.4, "Ti–O, forming": 1.96}, "reaction_energy_with_the_by_product_in_the_gas_eV": {"r²SCAN+rVV10": -0.45, "rev-vdW-DF2": -0.31, "optB88-vdW": -0.43, "HSE06-D3(BJ)": -0.73, "spread": "0.42 eV (93%)"}, "desorption_barrier_of_the_by_product_eV": {"r²SCAN+rVV10": 0.17, "rev-vdW-DF2": 0.19, "optB88-vdW": 0.27, "HSE06-D3(BJ)": 0.15, "spread": "0.12 eV (71%)"}, "vibrations": "calculated and from the clean face and estimated", "log10_prefactor_per_second_at_250_C": 13.1, "notes_on_the_results": {"doubts": ["Its saddle wasn't followed down to the reactants and the products."]}}, "other_reactions": [{"doubts": ["Some of these results are doubtful; see the notes after them."], "r²SCAN+rVV10": {"reaction_energy_with_the_by_product_in_the_gas_eV": 0.24}, "notes_on_the_results": {"doubts": ["It rises to its products, with no saddle.", "Other bonds changed too, or an inhibitor was pushed up, and the energies include that."]}}]}}, "comparison": {"about": "These are calculated steps on ideal slabs, and no forecast of whether or where a film grows, even where the methods agree. A rule that we built on such steps called 22 of 50 published cases of selective deposition rightly (44%), where always saying “no selectivity” gets 25. What follows comes from the same states as the rates above. The precursor's uptake is how often an empty site gains it for at least a second. Where the bound molecule stays that long, every collision is assumed to count, less any that a calculated saddle before that state turns back. Otherwise it's the collisions times the chance of its likeliest reaction that leaves its central atom there. It has a range where a product can fall back or carry that atom off, or where the whole molecule, if it ignored its neighbours, would fill most sites but leaves within a second, as the further step that uses that state up takes a second or no time. Where r²SCAN+rVV10 has a by-product leave within that second, its calculated exit is the further step, and gives no range. By our own criterion the inhibitor stays where a lone molecule takes the layer's form within 100 s at 100 Pa, and then can't return to the gas within a second. A form that loses an H to a metal, or an acidic one to a bare metallic nitride's N or a metal's adsorbed O (whose hop to the metal is assumed), stays instead unless it's over 0.2 eV uphill in free energy, with that H adsorbed or gone as H₂ at 0.1 Pa, and always where we lack the H's energy. The layer is then taken to be complete, unless heat removes one of its molecules, or takes one over the top of a scission on a metal (other than a β hydrogen's), within a second, which may only thin it, and the precursor then has no rate. Nor has it where a form that wouldn't last crosses such a top, or loses one of two fragments other than H, sooner than it returns to the gas. Otherwise, where no form stays the surface is taken to be clean, though a few molecules may still break there, and where only another form does, whose layer wasn't calculated, the precursor has no rate. A layer is full by our own cut-off on what a further molecule gains, and a missing molecule's site is as it was before the inhibitor came. Further bonds, cross-links and reactions of a molecule's leftover ligands are left out, and only a few sorts of loss were searched. A form that has given off a by-product is assumed not to return, though on a hydroxylated oxide it might, by taking a neighbouring OH's proton.", "the_inhibitor's_fate": {"TiN(100)": {"note": "These leave out a possible way of decomposing, which wasn't searched.", "r²SCAN+rVV10": ["stays", "stays", "stays"], "rev-vdW-DF2": ["stays", "stays", "stays"], "optB88-vdW": ["stays", "stays", "stays"]}, "TiO₂": {"r²SCAN+rVV10": ["is thinned by heat", "is thinned by heat", "is thinned by heat"], "rev-vdW-DF2": ["is thinned by heat", "is thinned by heat", "is thinned by heat"], "optB88-vdW": ["is thinned by heat", "is thinned by heat", "is thinned by heat"], "HSE06-D3(BJ)": ["is thinned by heat", "is thinned by heat", "is thinned by heat"], "ωB97M-V": ["is thinned by heat", "is thinned by heat", "is thinned by heat"]}}, "log10_of_the_precursor's_uptake_on_TiN(100)_over_that_on_TiO₂": {"without the inhibitor": {"r²SCAN+rVV10": [0.0, 0.0, 0.0], "rev-vdW-DF2": [0.0, 0.0, 0.0], "optB88-vdW": [0.0, 0.0, 0.0], "spread": [0.0, 0.0, 0.0]}}, "at_250_C": {"the inhibitor": "By r²SCAN+rVV10, on TiN(100) the inhibitor stays, and on TiO₂ it is thinned by heat. On TiN(100) the layer's form lasts only if the H that it loses is carried off. On TiN(100) H₂O removes a better-held molecule of the layer in about 10^-5 s (C₄H₉S* + H₂O → BuSH + OH*, +0.4 eV), which may only thin it, as it's crowded. What that leaves can differ from the calculated gap. On TiN(100) the layer may decompose far sooner than calculated, by a scission that wasn't searched. On TiO₂ heat removes a better-held molecule of the layer in very roughly 10^-6 s (C₄H₉S* + H* → BuSH, +0.8 eV), but that uses up the acidic H, and so only thins it. What that leaves can differ from the calculated gap. On TiO₂ H₂O removes a better-held molecule of the layer in about 10^-5 s (C₄H₉S* + H₂O → BuSH + OH*, +0.1 eV). What that leaves can differ from the calculated gap.", "without the inhibitor": "By r²SCAN+rVV10, on TiN(100) the precursor binds by 4.4 eV and stays, and is assumed to be taken up at every collision, which is an upper limit, as any barrier on its way in is left out. On TiO₂ the precursor is taken up by reacting (O–H* + TiCl₄ → O–TiCl₃* + HCl), at about 10^4 s⁻¹. On TiO₂ part of that reaction's way has no calculated top, so the rate may be too high. Its calculated uptake is within tenfold on the two by all 3 methods. It's over 1 s⁻¹ on both by all 3 methods."}}, "run_times": {"about": "Measured hours of all the calculations that this pair draws on, most of which other records share. A card is a GPU.", "programs": ["dft", "dft", "PET-MAD-S 1.6.0", "simple-dftd3 1.7"], "r²SCAN+rVV10": {"core_hours": 2127.14}, "rev-vdW-DF2": {"core_hours": 203.44}, "optB88-vdW": {"core_hours": 257.7}, "HSE06-D3(BJ)": {"core_hours": 88.73, "card_hours": 0.21}, "ωB97M-V": {"core_hours": 236.5, "card_hours": 0.49}, "searches, and other runs": {"core_hours": 1198.43, "card_hours": 0.29}}}